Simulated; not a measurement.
{"formula": "SmCu2In", "space_group": "Fm-3m", "property": "plasma frequency and Fermi velocity", "method": {"name": "r²SCAN", "program": "Our DFT code and BoltzTraP2 26.3.1", "known_error": "In our tests on 28 metals, its plasma frequencies missed the measured ones by 13% in the median and were mostly too high, most of all in the magnets Fe and FeSn, at 1.7 and 2.6 times the measured."}, "notes": ["BoltzTraP2 interpolated the bands from 256 irreducible k-points. The sums over the Fermi surface are at 300 K, without spin–orbit coupling. The plasma frequency is Drude's, unscreened. All electrons are taken to have one mean free path λ, which isn't calculated. Correlations that make electrons heavier are left out.", "The remaining notes are on the crystal's structure and ground state.", "Sm is calculated as trivalent, with its 4f electrons held in the core, so their moment and levels are left out. Its PAW file is pslibrary's, regenerated with an added f projector that was set by agreement with VASP."], "structure": {"cell": {"a": 6.669}, "sites": [["Sm", "4a", 0, 0, 0], ["Cu", "8c", 0.25, 0.25, 0.25], ["In", "4b", 0.5, 0.5, 0.5]], "relaxed_in": "r²SCAN", "starting_structure": "a measured one from the Crystallography Open Database"}, "values": {"plasma_frequency_eV": 4.73, "rms_fermi_velocity_1e5_m_per_s": 7.06, "resistivity_times_mean_free_path_1e-16_ohm_m2": 16.1}, "ground_state": {"method": "r²SCAN", "program": "our DFT code", "energy_above_hull_meV_per_atom": 24, "magnetic_order_without_4f_moments": "none"}, "notes_on_the_results": {"notes": ["On their own k-mesh, these sums have 0.32 states per eV and atom at the Fermi level."]}, "run_times": {"this_property": ["Our DFT code, r²SCAN single point with band energies, 5 runs (4 atoms, 9×9×9 k-mesh): from 8 s (bands at 45 k-points) to 15 s (bands at 320 k-points) on 4 vCPUs (AMD EPYC), summing to 53 s.", "BoltzTraP2, band interpolation and Boltzmann transport, 3 runs (4 atoms, 4 bands): from 9 s (45 irreducible k-points) to 12 s (256 irreducible k-points) on 4 vCPUs (AMD EPYC), summing to 32 s.", "Together these used 5.7 vCPU-minutes."]}}